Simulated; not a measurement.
{"formula": "Zr3CSb", "space_group": "Cmcm", "property": "plasma frequency and Fermi velocity", "method": {"name": "r²SCAN", "program": "The DFT code and BoltzTraP2 26.3.1", "known_error": "In our tests on 28 metals, its plasma frequencies missed the measured ones by 13% in the median and were mostly too high, most of all in the magnets Fe and FeSn, at 1.7 and 2.6 times the measured."}, "notes": ["BoltzTraP2 interpolated the bands from 484 irreducible k-points. The sums over the Fermi surface are at 300 K, without spin–orbit coupling. The plasma frequency is Drude's, unscreened. All electrons are taken to have one mean free path λ, which isn't calculated. Correlations that make electrons heavier are left out."], "values": {"plasma_frequency_eV": 3.1, "rms_fermi_velocity_1e5_m_per_s": 3.94, "resistivity_times_mean_free_path_1e-16_ohm_m2": 21.7, "lowest_plasma_frequency_eV": 2.23, "highest_plasma_frequency_eV": 4.03, "resistivity_times_mean_free_path_along_best_axis_1e-16_ohm_m2": 13.4, "resistivity_times_mean_free_path_along_worst_axis_1e-16_ohm_m2": 38.7}, "structure": {"cell": {"a": 3.588, "b": 11.62, "c": 9.018}, "sites": [["Zr", "4c", 0, 0.0484, 0.25], ["Zr", "8f", 0, 0.3752, 0.0477], ["C", "4a", 0, 0, 0], ["Sb", "4c", 0, 0.7477, 0.25]], "relaxed_in": "r²SCAN", "starting_structure": "a calculated one, made by putting other elements into a structure from the Materials Project or the Crystallography Open Database and relaxing it with the learned potential PET-OMat"}, "ground_state": {"method": "r²SCAN", "program": "dft", "energy_above_hull_meV_per_atom": 0, "magnetic_order": "none"}, "notes_on_the_results": {"notes": ["The plasma frequency is 4.03 eV along a, 2.76 along c and 2.23 along b, with a root mean square of 3.10. On their own k-mesh, these sums have 0.44 states per eV and atom at the Fermi level.", "The resistivity times λ is 13.4 × 10⁻¹⁶ Ω m² along a, 26.5 along c and 38.7 along b, with a harmonic mean of 21.7."]}, "run_times": {"this_property": ["r²SCAN single point with band energies, 5 runs (10 atoms, 288 k-points): from 10 s (bands at 88 k-points) to 21 s (bands at 484 k-points) on 16 vCPUs (AMD EPYC), summing to 73 s.", "BoltzTraP2, band interpolation and Boltzmann transport, 3 runs (10 atoms, 8 bands): from 4 s (88 irreducible k-points) to 5 s (484 irreducible k-points) on 4 vCPUs (AMD EPYC), summing to 14 s.", "Together these used 20 vCPU-minutes."]}}